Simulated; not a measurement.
{"formula": "CrPd6Zn5", "space_group": "Cmmm", "property": "electric field gradients and quadrupole couplings", "method": {"name": "r²SCAN", "program": "our DFT code", "known_error": "In our tests on 74 crystals, none a known magnet or with a U, 83 quadrupole couplings lay typically 10% from the measured ones, but small ones can be far off, and in four salts with nearly degenerate d orbitals Fe's Mössbauer splittings were mostly 1.6 to 3 times too large."}, "notes": ["The gradients are for atoms at rest. Vzz is the tensor's principal value of largest size. A coupling is the size of eQVzz/h, for the isotope's tabulated quadrupole moment Q (Stone, IAEA, INDC(NDS)-0833, 2021). A site's number counts its element's sites in the structure's order.", "The gradients are those of the magnetic state, whose order, uneven filling of the orbitals or slight distortion can give a site a gradient or an asymmetry that the structure's symmetry forbids. Where it makes a site's atoms differ, the largest is given. An NQR line leaves out the hyperfine field of that order, which would split it.", "The remaining notes are on the crystal's structure and ground state.", "r²SCAN puts the magnetic metals Cr, Fe and Co too low in energy beside many of their compounds, so one that has been made can seem unstable, most of all where that element is among its competing phases.", "r²SCAN can give a metal moments that are too large, or that the real one lacks, and can choose the wrong order."], "caution": "Some of these results are doubtful; see the notes after them.", "structure": {"cell": {"a": 4.103, "b": 12.273, "c": 6.728}, "sites": [["Cr", "2a", 0, 0, 0], ["Pd", "4l", 0, 0.5, 0.2576], ["Pd", "8n", 0, 0.1687, 0.2533], ["Zn", "2d", 0, 0, 0.5], ["Zn", "4i", 0, 0.3363, 0], ["Zn", "4j", 0, 0.3346, 0.5]], "relaxed_in": "r²SCAN", "starting_structure": "a calculated one from the Alexandria database"}, "values": {"sites": {"Cr": {"Vzz_1e21_V_per_m2": 0.82, "asymmetry": 0.14, "isotope": "53Cr", "quadrupole_coupling_size_MHz": 2.98, "highest_NQR_line_MHz": 1.49}, "Pd1": {"Vzz_1e21_V_per_m2": 2.96, "asymmetry": 0.24, "isotope": "105Pd", "quadrupole_coupling_size_MHz": 47.2, "highest_NQR_line_MHz": 14.0}, "Pd2": {"Vzz_1e21_V_per_m2": 4.68, "asymmetry": 0.06, "isotope": "105Pd", "quadrupole_coupling_size_MHz": 74.7, "highest_NQR_line_MHz": 22.4}, "Zn1": {"Vzz_1e21_V_per_m2": -2.26, "asymmetry": 0.61, "Vzz_axis": "along c", "isotope": "67Zn", "quadrupole_coupling_size_MHz": 6.68, "highest_NQR_line_MHz": 1.88}, "Zn2": {"Vzz_1e21_V_per_m2": -1.29, "asymmetry": 0.18, "Vzz_axis": "along c", "isotope": "67Zn", "quadrupole_coupling_size_MHz": 3.8, "highest_NQR_line_MHz": 1.13}, "Zn3": {"Vzz_1e21_V_per_m2": -1.42, "asymmetry": 0.41, "Vzz_axis": "along c", "isotope": "67Zn", "quadrupole_coupling_size_MHz": 4.19, "highest_NQR_line_MHz": 1.22}}}, "ground_state": {"method": "r²SCAN", "program": "our DFT code", "energy_above_hull_meV_per_atom": 11, "magnetic_order": "antiferromagnetic"}, "notes_on_the_results": {"notes": ["The gradient at Pd1 and Pd2 is what is left of large parts that cancel. In our repeats of gradients over 0.3 × 10²¹ V/m² that passed our other checks, our DFT code's and VASP's sizes differed by over a quarter at 3 of 36 sites of Pd and 12 of 55 of Pt.", "At Cr, Pd1 and Pd2, a coarser mesh of k-points may change the gradient by up to a quarter, or by 0.04 × 10²¹ V/m² where it is small."]}, "run_times": {"this_property": ["Our DFT code, r²SCAN single point with electric field gradients, 2 runs (24 atoms, spin-polarised): 93 s (240 k-points) and 2.8 min (540 k-points) on 16 vCPUs (AMD EPYC)."]}}